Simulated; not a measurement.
{"formula": "RbFeInCl6", "space_group": "C2", "property": "refractive index and optical absorption", "method": {"name": "r²SCAN+U+rVV10 by independent particles, moved to HSE06's gap, without excitons, local fields, phonons or spin–orbit coupling", "program": "dft", "known_error": "We have no test on magnets, and in our tests on 54 other crystals with direct gaps over 1.2 eV, it missed the refractive index measured below the gap by 3% on average."}, "notes": ["In a magnet one shift for all transitions is crude, and those within an ion's own shell, which colour many such crystals, are missing.", "Spin–orbit coupling, which is left out, may change the gap and this spectrum.", "The onsets share the error of HSE06's gap. In our tests on 44 magnetic insulators of 3d metals, HSE06 missed the measured gap, mostly an edge of absorption, by 0.7 eV on average, and was usually too wide.", "Coordinates of k are in the reciprocal axes of the conventional cell.", "The remaining notes are on the crystal's structure and ground state.", "The crystal's structure is within 0.1 Å of space group P312.", "In our tests on five chlorides and bromides, the gap in r²SCAN with a U was up to 1.5 eV too narrow.", "r²SCAN+U+rVV10 can choose the wrong magnetic order, or give one to a crystal that really has none.", "With a U, an order of the d orbitals can distort a crystal far more than it really does."], "caution": "Some of these results are doubtful; see the notes after them.", "values": {"refractive_index_at_long_wavelengths": 1.71, "electronic_permittivity": 2.94, "refractive_index_at_589_nm": 1.75, "refractive_index_at_589_nm_by_polarisation": {"at 11° from c": 1.73, "along b": 1.75, "at 11° from a": 1.76}, "birefringence_at_long_wavelengths": 0.021, "birefringence_at_589_nm": 0.026, "abbe_number": 33, "onset_of_direct_absorption_at_1_per_μm_eV": 3.56, "onset_above_band_gap_eV": 0.06, "onset_of_direct_absorption_at_10_per_μm_eV": 5.3, "direct_absorption_at_589_nm_per_μm": 0, "efficiency_of_an_ideal_solar_cell_0.5_μm_thick_by_direct_absorption_percent": 0.6}, "structure": {"cell": {"a": 6.506, "b": 11.233, "c": 7.2, "beta": 90.29}, "sites": [["Rb", "2a", 0, 0, 0], ["Fe", "2b", 0, 0.6678, 0.5], ["In", "2b", 0, 0.3319, 0.5], ["Cl", "4c", 0.1306, 0.5023, 0.6981], ["Cl", "4c", 0.1808, 0.8146, 0.6978], ["Cl", "4c", 0.1887, 0.185, 0.702]], "relaxed_in": "r²SCAN+U+rVV10 (U = 2.5 eV on Fe)", "starting_structure": "a calculated one from the Alexandria database"}, "ground_state": {"method": "r²SCAN+U+rVV10", "program": "dft", "energy_above_hull_meV_per_atom": 15, "magnetic_order": "ferromagnetic", "kind_of_order_is_decided_in_this_method": false}, "notes_on_the_results": {"notes": ["Every transition is moved up by 0.53 eV, which makes the least direct gap 3.55 eV, as in HSE06. The band gap in HSE06 is 3.50 eV, and without phonons nothing is absorbed between the two.", "The transition across r²SCAN+U+rVV10's least direct gap, at a point near k = (0.5, 0, −0.36), is weak: its Kane energy 2|p|²/m is 0.04 eV, as a mean over polarisations. The first transition at that point whose mean Kane energy is 1 eV or more lies 2.73 eV higher.", "Some polarisation reaches 1 per μm at 3.55 eV, but from 4.52 to 4.96 eV none does, and only at 5.02 eV do they all. The first polarisation lies nearly perpendicular to the bc plane and the last at 28° from c, 59° apart. In between, the strongest absorption falls back to 0.07 per μm, at 4.00 eV.", "Up to 11 eV, the mean ε₂, smoothed by 0.1 eV, has peaks of 0.14 at 4.4 eV, 1.5 at 6.7 eV and 4.4 at 9.6 eV.", "A weaker band lies below the main absorption, and the onset at 1 per μm may be either's.", "The remaining notes are on the crystal's structure and ground state.", "The crystal's relaxation began in space group P312 with 9 atoms in the primitive cell, and didn't keep that symmetry.", "The magnetic order is undecided, since the lowest states are too close to rank with confidence.", "The gap depends on the order: in r²SCAN+U+rVV10 and on the same k-points, another state, with opposed spins and no net moment, has a gap that is 0.07 eV wider."]}, "run_times": {"this_property": ["HSE06 single point with band energies (9 atoms, 32 k-points, bands at 5 k-points, spin-polarised): 3.0 min on 16 vCPUs (Intel Xeon).", "r²SCAN+U+rVV10 single point with independent-particle optics (9 atoms, 144 k-points, 36-point k-mesh for the optics, 94 bands, k·p interpolation between the k-points, spin-polarised): 42 s on 16 vCPUs (Intel Xeon).", "r²SCAN+U+rVV10 single point with independent-particle optics (9 atoms, 144 k-points, 1 k-point for the optics, 26 empty bands, spin-polarised): 67 s on 16 vCPUs (Intel Xeon).", "Together these used 77 vCPU-minutes."]}}